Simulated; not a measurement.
{"material": "amorphous SiO₂/largely crystalline HfO₂ with an oxide layer of 75% Ge and 25% Y", "family": "dipole layers between amorphous silica and largely crystalline hafnia", "design": {"dopant": "Ge", "codopant": "Y", "share": 25}, "added_cations_1e14_per_cm2": {"Ge": 5.44, "Y": 1.81}, "method": "Learned potentials made this structure. NEP89 quenched the two films, and PET-MAD relaxed them, and then, with every mass set to 25 u, melted the middle of the stack at 5000 K, held it at 3200 K for 4.5 ps, cooled it to 1400 K in 9 ps and then to 100 K, and relaxed it. r²SCAN at 500 eV (PAW, Γ point, dipole correction) then relaxed it for up to 12 steps, towards 0.12 eV/Å. Atoms tagged 0 stayed where the potentials put them, and those tagged 2 moved as one body. The undoped stacks' and crystalline oxides' values were calculated beforehand in the DFT code, with the same PAW files. A threshold shift is the vacuum step of a blank, which is the same stack with a layer of HfO₂, less this stack's.", "check_against_measurements": "This method missed its check: for six elements, differences between mean shifts were 0.32 V off, where 0.25 was allowed and predicting no change gives 0.44. That supports a large change's direction, and not its size. The other quantities are unchecked. No measured shift was compared for Ge. Measured with Y alone, in other stacks: −0.14 V for 0.1 nm of its oxide, and −0.22 V for 0.7 nm (Zheng et al., IEEE Transactions on Electron Devices, 2022).", "limits": "There is no silicon channel, gate metal or fixed charge, and the layer was put at the interface by hand. The potentials have no explicit long-range electrostatics. PET-MAD's energies favour large dipoles more than r²SCAN's do, so it probably exaggerates differences between layers. The slab's free faces can set its gap. The melt's height is fixed by an assumed volume for each oxide, which the added thickness mostly repeats.", "note": "This is one small glass. Its step scatters from glass to glass by 0.6 to 1.2 V, depending on the layer, so only the mean of many is a prediction. A state's shares are as the DFT code divides it among the atoms, and another division would give other shares.", "zero_of_the_shifts": "The blank only adds HfO₂ to HfO₂, which should shift nothing, yet its vacuum step lies 0.26 ± 0.05 V from that of the stack with no layer, for an unknown cause. So the zero of these shifts is unsure by about that much, and those from the blank were mostly more negative than the measured ones. This layer's mean shift is negative from the blank and positive from the stack with no layer, so the calculation doesn't show which way it moves a threshold.", "threshold_shift_of_all_cells_V": {"mean": -0.084, "standard_error": 0.071, "cells": 126, "mean_from_the_stack_with_no_layer": 0.177}, "r2SCAN": {"vacuum_step_hafnia_less_silica_eV": -2.119, "slab_gap_eV": 3.771, "highest_filled_state_shares": {"O": 0.97, "Si": 0.03, "Hf": 0.0, "Y": 0.0, "Ge": 0.0}, "lowest_empty_state_shares": {"O": 0.57, "Si": 0.01, "Hf": 0.26, "Y": 0.04, "Ge": 0.12}, "threshold_shift_V": 0.258, "largest_force_left_eV_per_angstrom": 0.092, "dopants": {"Ge": {"effective_coordination_number": 3.98, "oxygen_bond_angstrom": 1.748, "share_of_its_oxygens_on_Si": 0.38, "share_of_its_oxygens_on_Hf": 0.33}, "Y": {"effective_coordination_number": 4.11, "oxygen_bond_angstrom": 2.214, "share_of_its_oxygens_on_Si": 0.22, "share_of_its_oxygens_on_Hf": 0.56}}, "Si_O_Si_bridges": 41, "oxygens_on_one_Si": 14, "O_O_bonds": 0}, "structure_from_the_learned_potentials": {"cell_angstrom": [10.5, 10.5, 29.0], "elements": "O O O O Si O Si O O O O O Si O O Si Si Si O Si Si O O O Si O Si O O Si O O O Si O O O O O Si Si O O Si O O O O O Si Si O O O O O O Si Si O Si O O O Si Si O O Si O O Si O Hf Hf O O O O O O O O O O O O Hf O O Hf Hf O O O Hf Hf O O Hf O Hf Hf O Hf Hf Hf Hf O O Hf O Hf O O O O O O O O O O Hf O O O O Hf Hf Hf Hf O O O O Hf O Hf O O Hf O O O O O O O O Y Ge O Ge O Ge Ge O O O O O O Ge Y Ge O", "tags": "01001111001000010100011011110001001000001110110010001011111100011010110121211222221112211222122211121112112111222212111121112122211212222221211111111111111111111111111", "positions_angstrom": [[7.958, 3.794, 7.55], [6.154, 8.648, 9.969], [5.118, 6.359, 5.25], [9.864, 5.05, 5.999], [2.84, 9.805, 9.463], [0.664, 2.904, 9.525], [4.419, 6.532, 12.467], [5.105, 3.974, 11.581], [9.252, 0.925, 7.701], [0.346, 1.408, 5.568], [3.31, 5.648, 11.615], [6.62, 9.999, 7.564], [1.799, 3.466, 8.512], [5.679, 4.941, 7.339], [5.818, 0.955, 5.391], [7.821, 4.111, 14.873], [1.825, 1.175, 6.246], [6.88, 7.504, 10.864], [1.164, 7.209, 6.457], [4.845, 2.131, 5.942], [5.746, 4.946, 5.706], [6.471, 3.075, 9.495], [8.982, 1.218, 14.056], [1.703, 10.051, 6.251], [0.824, 1.433, 10.185], [10.075, 7.211, 13.452], [6.45, 3.313, 12.214], [7.632, 2.845, 15.873], [5.318, 7.782, 7.58], [0.31, 5.913, 7.031], [3.46, 8.271, 5.905], [2.193, 3.653, 16.574], [8.858, 8.914, 8.73], [5.643, 9.071, 8.513], [2.631, 9.064, 10.906], [2.117, 8.838, 8.33], [7.311, 4.863, 5.241], [4.976, 3.59, 5.19], [1.847, 2.175, 7.534], [2.095, 8.552, 6.732], [9.204, 7.413, 9.289], [9.266, 4.709, 14.733], [7.944, 0.77, 9.91], [9.296, 1.217, 6.072], [7.924, 3.321, 11.412], [3.112, 3.932, 9.456], [4.357, 10.012, 8.831], [9.771, 6.56, 8.056], [7.821, 6.703, 9.796], [6.4, 3.652, 8.023], [5.002, 7.804, 5.98], [8.697, 2.614, 5.496], [6.772, 3.914, 13.655], [8.28, 0.032, 5.522], [10.471, 0.154, 9.701], [6.236, 1.717, 11.767], [5.799, 6.566, 11.597], [9.054, 0.001, 8.987], [7.268, 2.083, 10.511], [3.558, 0.293, 12.715], [6.719, 10.214, 5.927], [3.318, 1.574, 5.668], [5.481, 2.404, 7.452], [10.252, 2.313, 17.96], [3.465, 2.922, 15.866], [8.514, 4.124, 6.053], [2.314, 0.818, 9.828], [6.064, 8.851, 5.302], [3.559, 4.11, 11.056], [7.71, 1.825, 18.027], [1.253, 4.799, 7.763], [2.992, 9.271, 12.484], [6.399, 2.331, 21.987], [8.77, 9.217, 19.758], [7.864, 2.328, 23.379], [3.534, 9.22, 15.561], [10.273, 3.987, 20.062], [1.146, 5.831, 21.99], [1.146, 9.335, 21.986], [1.149, 2.334, 21.996], [9.122, 9.344, 21.789], [3.91, 7.585, 23.746], [7.66, 0.496, 20.115], [1.282, 1.248, 13.919], [2.152, 1.924, 18.919], [6.716, 4.076, 23.809], [3.873, 9.345, 21.79], [0.826, 0.532, 18.213], [4.645, 9.791, 18.011], [3.908, 4.083, 23.756], [5.286, 7.579, 22.28], [7.868, 5.828, 23.378], [7.016, 5.196, 15.884], [1.471, 7.584, 23.798], [9.124, 2.332, 21.797], [5.28, 0.581, 22.279], [6.584, 3.628, 17.5], [10.074, 9.327, 18.189], [5.061, 7.616, 20.175], [0.03, 0.584, 22.281], [4.78, 0.554, 20.158], [5.19, 5.912, 15.86], [3.791, 9.096, 19.68], [6.721, 7.579, 23.805], [4.254, 5.809, 19.583], [6.28, 0.528, 18.652], [7.868, 9.333, 23.375], [3.856, 2.542, 19.739], [2.869, 7.234, 18.934], [5.316, 5.462, 17.951], [2.618, 5.831, 23.375], [6.396, 9.33, 21.99], [2.617, 2.332, 23.384], [9.156, 4.083, 23.753], [1.999, 9.56, 18.964], [1.464, 0.581, 23.808], [8.5, 8.755, 15.639], [0.944, 0.011, 16.238], [2.773, 4.354, 19.375], [5.244, 2.304, 18.304], [9.155, 0.58, 23.754], [10.431, 7.556, 20.079], [5.145, 4.072, 20.244], [9.012, 5.923, 19.467], [6.713, 0.581, 23.804], [10.054, 9.809, 12.287], [3.906, 0.584, 23.752], [1.468, 4.085, 23.81], [0.033, 7.584, 22.277], [8.964, 2.313, 19.629], [0.997, 7.742, 18.337], [0.032, 4.08, 22.284], [7.886, 7.457, 19.956], [9.123, 5.834, 21.793], [9.16, 7.585, 23.746], [3.876, 5.829, 21.793], [2.617, 9.336, 23.374], [3.873, 2.336, 21.798], [5.28, 4.077, 22.284], [1.173, 7.798, 16.208], [6.397, 5.827, 21.994], [1.151, 3.851, 18.293], [7.897, 4.232, 18.971], [3.493, 1.377, 16.418], [4.61, 5.977, 13.99], [10.249, 0.672, 20.056], [3.503, 2.819, 14.254], [10.184, 7.547, 10.577], [5.914, 7.692, 16.353], [4.807, 3.811, 16.155], [8.318, 0.621, 15.914], [9.583, 8.154, 12.135], [6.138, 0.369, 16.228], [10.292, 0.852, 13.026], [0.344, 5.751, 18.098], [2.718, 1.807, 13.084], [1.769, 9.252, 15.332], [2.686, 2.919, 11.745], [7.411, 9.391, 18.122], [8.588, 6.802, 17.501], [4.056, 8.093, 12.725], [7.82, 8.187, 11.986], [1.776, 9.023, 13.588], [4.47, 10.434, 16.347], [9.79, 6.7, 15.405], [7.51, 8.088, 16.914], [0.254, 1.798, 11.649]]}, "structure_after_r2SCAN": {"cell_angstrom": [10.5, 10.5, 29.0], "elements": "O O O O Si O Si O O O O O Si O O Si Si Si O Si Si O O O Si O Si O O Si O O O Si O O O O O Si Si O O Si O O O O O Si Si O O O O O O Si Si O Si O O O Si Si O O Si O O Si O Hf Hf O O O O O O O O O O O O Hf O O Hf Hf O O O Hf Hf O O Hf O Hf Hf O Hf Hf Hf Hf O O Hf O Hf O O O O O O O O O O Hf O O O O Hf Hf Hf Hf O O O O Hf O Hf O O Hf O O O O O O O O Y Ge O Ge O Ge Ge O O O O O O Ge Y Ge O", "tags": "01001111001000010100011011110001001000001110110010001011111100011010110121211222221112211222122211121112112111222212111121112122211212222221211111111111111111111111111", "positions_angstrom": [[7.958, 3.794, 7.55], [6.137, 8.614, 9.974], [5.118, 6.359, 5.25], [9.864, 5.05, 5.999], [2.861, 9.752, 9.486], [0.694, 2.875, 9.55], [4.544, 6.36, 12.506], [5.099, 3.856, 11.695], [9.252, 0.925, 7.701], [0.346, 1.408, 5.568], [3.356, 5.532, 11.701], [6.62, 9.999, 7.564], [1.799, 3.466, 8.512], [5.679, 4.941, 7.339], [5.818, 0.955, 5.391], [7.948, 3.652, 14.868], [1.825, 1.175, 6.246], [6.895, 7.474, 10.852], [1.164, 7.209, 6.457], [4.845, 2.131, 5.942], [5.746, 4.946, 5.706], [6.486, 3.088, 9.501], [9.05, 0.9, 14.048], [1.703, 10.051, 6.251], [0.837, 1.4, 10.206], [10.086, 6.994, 13.372], [6.394, 3.074, 12.28], [7.854, 2.417, 15.923], [5.318, 7.782, 7.58], [0.31, 5.913, 7.031], [3.46, 8.271, 5.905], [2.426, 3.125, 16.645], [8.858, 8.914, 8.73], [5.643, 9.071, 8.513], [2.723, 8.93, 10.895], [2.117, 8.838, 8.33], [7.311, 4.863, 5.241], [4.976, 3.59, 5.19], [1.847, 2.175, 7.534], [2.095, 8.552, 6.732], [9.204, 7.409, 9.274], [9.354, 4.292, 14.562], [7.929, 0.729, 9.884], [9.296, 1.217, 6.072], [7.863, 3.147, 11.497], [3.107, 3.884, 9.506], [4.357, 10.012, 8.831], [9.771, 6.56, 8.056], [7.827, 6.692, 9.77], [6.4, 3.652, 8.023], [5.002, 7.804, 5.98], [8.697, 2.614, 5.496], [6.74, 3.439, 13.795], [8.28, 0.032, 5.522], [10.474, 0.142, 9.691], [6.129, 1.554, 11.662], [5.886, 6.448, 11.578], [9.061, -0.006, 8.976], [7.208, 2.012, 10.48], [3.616, 0.092, 12.737], [6.719, 10.214, 5.927], [3.318, 1.574, 5.668], [5.481, 2.404, 7.452], [10.507, 1.742, 18.016], [3.697, 2.458, 15.878], [8.514, 4.124, 6.053], [2.32, 0.747, 9.898], [6.064, 8.851, 5.302], [3.56, 3.998, 11.115], [7.955, 1.292, 18.038], [1.253, 4.799, 7.763], [3.084, 9.067, 12.478], [6.674, 1.753, 22.019], [9.039, 8.659, 19.794], [8.139, 1.751, 23.412], [3.749, 8.672, 15.609], [10.54, 3.403, 20.118], [1.421, 5.254, 22.022], [1.422, 8.758, 22.019], [1.424, 1.756, 22.029], [9.397, 8.766, 21.821], [4.186, 7.007, 23.778], [7.93, -0.035, 20.139], [1.347, 1.085, 13.916], [2.428, 1.351, 18.946], [6.992, 3.499, 23.841], [4.149, 8.768, 21.822], [1.082, -0.034, 18.266], [4.839, 9.3, 18.028], [4.184, 3.505, 23.788], [5.562, 7.002, 22.312], [8.144, 5.25, 23.41], [7.224, 4.754, 15.913], [1.747, 7.006, 23.831], [9.4, 1.754, 21.83], [5.556, 0.004, 22.311], [6.802, 3.147, 17.556], [10.321, 8.775, 18.209], [5.304, 7.051, 20.209], [0.306, 0.006, 22.314], [5.062, -0.018, 20.193], [5.399, 5.454, 15.87], [4.045, 8.534, 19.695], [6.997, 7.001, 23.837], [4.501, 5.253, 19.611], [6.536, -0.013, 18.666], [8.144, 8.755, 23.408], [4.125, 1.98, 19.772], [3.138, 6.675, 18.901], [5.574, 4.948, 17.99], [2.894, 5.254, 23.408], [6.671, 8.753, 22.022], [2.892, 1.755, 23.416], [9.431, 3.505, 23.785], [2.233, 8.973, 19.024], [1.74, 0.003, 23.84], [8.697, 8.296, 15.695], [1.214, -0.472, 16.276], [3.033, 3.777, 19.447], [5.486, 1.771, 18.318], [9.431, 0.003, 23.786], [10.711, 7.009, 20.104], [5.418, 3.511, 20.27], [9.293, 5.364, 19.491], [6.988, 0.004, 23.837], [10.294, 9.618, 12.27], [4.182, 0.006, 23.784], [1.743, 3.507, 23.843], [0.309, 7.006, 22.309], [9.211, 1.744, 19.654], [1.242, 7.175, 18.333], [0.308, 3.503, 22.317], [8.174, 6.883, 20.007], [9.398, 5.256, 21.825], [9.436, 7.007, 23.778], [4.151, 5.251, 21.825], [2.893, 8.758, 23.406], [4.149, 1.758, 21.83], [5.556, 3.5, 22.316], [1.355, 7.284, 16.176], [6.673, 5.249, 22.026], [1.408, 3.281, 18.366], [8.164, 3.685, 19.016], [3.777, 0.882, 16.31], [4.817, 5.768, 14.012], [10.516, 0.1, 20.102], [3.667, 2.528, 14.268], [10.21, 7.483, 10.537], [6.154, 7.184, 16.439], [5.021, 3.355, 16.2], [8.519, 0.176, 15.898], [9.626, 8.033, 12.107], [6.388, -0.179, 16.297], [10.381, 0.678, 13.007], [0.618, 5.179, 18.187], [2.793, 1.612, 13.086], [1.988, 8.761, 15.355], [2.702, 2.79, 11.799], [7.623, 8.803, 18.232], [8.888, 6.288, 17.515], [4.177, 7.923, 12.741], [7.866, 8.171, 11.954], [1.907, 8.746, 13.611], [4.706, 9.908, 16.349], [9.932, 6.275, 15.256], [7.762, 7.561, 16.978], [0.233, 1.721, 11.671]]}, "run_times": ["melt and quench of 2 cells with the learned potential PET-MAD, 64 runs (167 atoms): 2,322 to 6,673 s each on 4 vCPUs (AMD EPYC, Intel Xeon).", "r²SCAN relaxation, 127 runs (167 atoms): 107 to 737 s each on 16 vCPUs (AMD EPYC, Intel Xeon).", "HSE06 single point, 4 runs (167 atoms): 471 to 529 s each on 16 vCPUs (AMD EPYC)."]}